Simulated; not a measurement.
{"formula": "NaGdTi2O6", "space_group": "Pmn2_1", "property": "band gap", "method": {"name": "HSE06, without phonons or spin–orbit coupling", "program": "dft", "known_error": "In our tests on 25 oxides of early transition metals to which it gave 2 to 4 eV, HSE06 missed the measured gap, mostly an edge of absorption, by 0.4 eV on average, and was usually too wide."}, "notes": ["The least direct gap is taken within one spin.", "HSE06's band edges were sought on its k-mesh, at points where the ground state's bands lie at or near their edges, and where its own levels pointed to a narrower gap. So a place that symmetry doesn't fix is usually taken from those bands, and is only rough.", "HSE06 with spin–orbit coupling isn't set up here for magnets.", "Coordinates of k are in the reciprocal axes of the conventional cell.", "The remaining notes are on the crystal's structure and ground state.", "r²SCAN can choose the wrong magnetic order, or give one to a crystal that really has none."], "caution": "The crystal's structure or ground state is in some doubt; see the notes after the results.", "structure": {"cell": {"a": 7.603, "b": 5.49, "c": 5.33}, "sites": [["Na", "2a", 0, 0.2197, 0], ["Gd", "2a", 0, 0.6868, 0.4839], ["Ti", "4b", 0.2474, 0.2361, 0.4848], ["O", "2a", 0, 0.2696, 0.5727], ["O", "2a", 0, 0.7718, 0.9108], ["O", "4b", 0.2035, 0.9493, 0.3027], ["O", "4b", 0.2126, 0.4613, 0.2186]], "relaxed_in": "r²SCAN", "starting_structure": "a calculated one from the Materials Project"}, "values": {"band_gap_eV": 3.99, "gap_type": "indirect", "valence_top_at": "near k = (0.29, 0, 0)", "conduction_bottom_at": "Γ", "least_direct_gap_eV": 4.06, "least_direct_gap_at": "Γ", "band_gap_with_spin_orbit_eV": null}, "ground_state": {"method": "r²SCAN", "program": "dft", "energy_above_hull_meV_per_atom": 26, "band_gap_eV": 2.84, "magnetic_order": "ferromagnetic", "kind_of_order_is_decided_in_this_method": false}, "notes_on_the_results": {"notes": ["At their nearest, the two edges' k-points lie 0.24 Å⁻¹ apart.", "Both edges belong to the majority spin.", "The remaining notes are on the crystal's structure and ground state.", "The crystal lies 26 meV per atom above another structure of this formula, one from our own calculations in space group Pmc2_1.", "The magnetic order is undecided, since the lowest states are too close to rank with confidence."]}, "run_times": {"this_property": ["HSE06 single point with band energies (20 atoms, 32 k-points, bands at 4 k-points, spin-polarised): 98 s on 16 vCPUs (AMD EPYC)."]}}